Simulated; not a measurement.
{"series": "Guests making the same hops into vacancies of amorphous Ru₄₆W₂₈N₂₆, in which only the guest changes", "guest": "Pt", "host": "amorphous Ru₄₆W₂₈N₂₆", "what": "One Pt atom on a site of Ru or W, hopping into a vacancy of that site's element beside it. A real glass needn't diffuse by vacancies, which can close up, above all when it's warm.", "method": "Plane-wave PAW DFT in our DFT code, in neutral cells at the host's own lattice, with a Gaussian smearing of 0.1 eV and no vibrational terms. r²SCAN relaxed the atoms to about 0.025 eV/Å, and ran climbing-image elastic bands to 0.06, at the one k-point (¼, ¼, ¼) and without the program's default test that a top has only one unstable direction. Its energies are single points with a search for lower electronic states, on a shifted 2×2×2 mesh, with a smooth cutoff centred on 570 eV, and are extrapolated to no smearing. PBEsol and RPBE have the same structures, scaled to the host's volume in that functional, with no relaxation or search of their own, so a very low barrier can come out negative. They start from r²SCAN's state, or for a foreign guest from V to Ni afresh, with a moment on it.", "search": "The learned potential PET-MAD-S 1.6 tried 24 random vacancies, each with up to three of its nearest like atoms. 22 stayed open at both ends of a hop with a barrier, and each took its easiest such hop. r²SCAN ran 12 of them for the host's own atom, and these are among those that it confirmed. So they aren't a fair sample of all its sites, and probably favour that atom over a guest. A guest starts from that atom's band. The potential also relaxed three bowed paths for it, and r²SCAN ran the lowest that went another way, if that was about as low. Other neighbours' hops, and the vacancy's way back round the guest, weren't tried.", "definitions": "The substitution energy is that of exchanging a host atom for the guest, with both elements as reservoirs. It and the binding count from any lower state to which the host relaxed once its atom was put back (host_settled_by_eV). A vacancy's formation energy is against its own element too. The binding is positive where the guest makes the vacancy cheaper to form. The barrier is the path's top over its start. The activation over the host's own atom is the guest's barrier, less that atom's on the same hop and less the binding. An element's reference is its crystal, relaxed in each functional: face-centred cubic Pt; hexagonal close-packed Ru; body-centred cubic W. A rate is (kT/h) exp(−barrier/kT), with that prefactor assumed, for a guest that is already at the start. It ignores the hop back, and so is no rate of diffusion. Neighbours lie within 0.45 Å of the sum of the two covalent radii. Charges and volumes are Bader's, and are null where the program warned of unstable basins at or beside the guest, and for Be, whose charges proved erratic. Moments are Hirshfeld's, and in a host that is otherwise no magnet a small one on the cell alone may be an artefact. atoms_near lists those within 3.6 Å of the guest, by their x, y and z from it in Å. band is at the one k-point, and gives each image's distance of the guest from its start in Å, and its energy in eV. Of the other bands, an unfinished one was usually stopped as too high, so its top is no saddle, and one to no well ends under 0.05 eV below its top. band's_warnings are the program's own codes. estimated_change_at_a_relaxed_volume_eV comes from the pressures and the bulk modulus, and isn't included in any value.", "lab_check": "This sort of host hasn't been checked. In metallic glasses, changes between guests in the main method's mean activation over the host's own atom missed those in measured activation energies of diffusion by 105% of their size.", "known_errors": "Sites differ, and one guest's barriers in one host scatter by a median 60% of their mean. A missed path leaves a barrier too high. Twice as many bowed paths from another seed moved 48 barriers by a mean of 0.000 eV (0.0% of their mean size). Going from the one k-point to the mesh moved 1309 barriers of voids and vacancies by a mean of 0.05 eV (5% of their mean size), and a 3×3×3 mesh then moved 16 voids' barriers by a mean of 0.02 eV (1% of their mean size). VASP's r²SCAN, on the same structures, differed from 23 barriers by a mean of 0.005 eV (0.5% of their mean size). The test of a top's order left 13 voids' barriers unchanged, 12 of them in metallic glasses. Three more, in trial cells of nitrides, gave no comparison, as the repeat found a lower start. No larger cell was tried.", "the_host": {"cells": "3 periodic cells with no surface, chosen from four or five for a low energy and no strong Bragg peak, though so small a cell can be partly ordered or demixed. Learned potentials quenched them from the melt (NEP89, under 1 GPa, at about 9 and 30 K/ps; PET-MAD-S 1.6 at about 200 K/ps), with springs to keep hot anions from pairing. The learned PET-MAD-S 1.6 annealed each briefly and kept whichever of 400 or more local disturbances, swaps of unlike atoms among them, lowered it, and r²SCAN relaxed it to about zero stress. Such a glass can still settle further, and a deposited film can be more porous, less pure or crystalline.", "atoms_in_a_cell": {"N": 28, "Ru": 50, "W": 30}, "in_r²SCAN_without_spin": {"density_g_cm3": 13.04, "one_cell's_rough_bulk_modulus_GPa": 260, "states_at_the_Fermi_level_per_eV_and_atom": 0.58, "mean_Bader_charges_e": {"N": -1.32, "Ru": -0.07, "W": 1.34}}}, "over_the_hops": {"on_Ru_sites": {"substitution_energy_eV": {"count": 2, "mean": {"PBEsol": 0.07, "RPBE": 0.06}, "r²SCAN's_range": [-0.01], "r²SCAN's_standard_error": 0.09, "methods'_agreement_beyond_0.05_eV": {"on_each_member's_sign": {"agree": 1, "disagree": 0, "too_close_to_tell": 1}, "on_each_pair's_order": {"agree": 1, "disagree": 0}}}, "binding_to_the_vacancy_eV": {"count": 1, "mean": {"r²SCAN": 0.12, "PBEsol": 0.14}, "methods'_agreement_beyond_0.05_eV": {"on_each_member's_sign": {"agree": 1, "disagree": 0}}}, "barrier_eV": null, "activation_over_the_host's_own_atom_eV": null}, "on_W_sites": {"substitution_energy_eV": {"count": 2, "mean": {"r²SCAN": 1.28, "PBEsol": 1.41, "RPBE": 1.25}, "r²SCAN's_range": [0.96, 1.6], "r²SCAN's_standard_error": 0.32, "methods'_agreement_beyond_0.05_eV": {"on_each_member's_sign": {"agree": 2, "disagree": 0}, "on_each_pair's_order": {"agree": 1, "disagree": 0}}}, "binding_to_the_vacancy_eV": {"count": 2, "mean": {"r²SCAN": -0.1, "PBEsol": -0.04, "RPBE": -0.04}, "r²SCAN's_range": [-0.55, 0.35], "r²SCAN's_standard_error": 0.45, "methods'_agreement_beyond_0.05_eV": {"on_each_member's_sign": {"agree": 2, "disagree": 0}, "on_each_pair's_order": {"agree": 1, "disagree": 0}}}, "barrier_eV": {"count": 2, "mean": {"r²SCAN": 1.17, "PBEsol": 1.21, "RPBE": 1.21}, "r²SCAN's_range": [1.15, 1.2], "r²SCAN's_standard_error": 0.03, "methods'_agreement_beyond_0.05_eV": {"on_each_member's_sign": {"agree": 2, "disagree": 0}, "on_each_pair's_order": {"agree": 0, "disagree": 0, "too_close_to_tell": 1}}}, "activation_over_the_host's_own_atom_eV": {"count": 2, "mean": {"r²SCAN": -0.03, "PBEsol": -0.05, "RPBE": -0.06}, "r²SCAN's_range": [-0.32, 0.26], "r²SCAN's_standard_error": 0.29, "methods'_agreement_beyond_0.05_eV": {"on_each_member's_sign": {"agree": 2, "disagree": 0}, "on_each_pair's_order": {"agree": 1, "disagree": 0}}}}}, "hops": [{"hop": 1, "cell": 1, "between_sites_of": "W", "barrier_eV": {"r²SCAN": 1.2, "PBEsol": 1.19, "RPBE": 1.23}, "end_over_start_eV": {"r²SCAN": 1.05, "PBEsol": 1.07, "RPBE": 1.13}, "substitution_energy_eV": {"r²SCAN": 0.96, "PBEsol": 1.07, "RPBE": 0.98}, "binding_to_the_vacancy_eV": {"r²SCAN": 0.35, "PBEsol": 0.51, "RPBE": 0.39}, "activation_over_the_host's_own_atom_eV": {"r²SCAN": -0.32, "PBEsol": -0.34, "RPBE": -0.39}, "barrier_of_the_host's_own_atom_eV": {"r²SCAN": 1.16, "PBEsol": 1.02, "RPBE": 1.23}, "vacancy's_formation_energy_with_no_guest_eV": {"PBEsol": 1.94, "RPBE": 1.07}, "log10_of_the_hop's_rate_per_s": {"100 °C": {"r²SCAN": -3.3, "PBEsol": -3.2, "RPBE": -3.7, "spread": 0.5}, "400 °C": {"r²SCAN": 4.2, "PBEsol": 4.2, "RPBE": 4.0, "spread": 0.2}}, "in_r²SCAN": {"with_no_vacancy": {"distance_from_the_site_Å": 0.6, "neighbours": {"N": {"count": 2, "shortest_Å": 2.1, "mean_Å": 2.12}, "Ru": {"count": 7, "shortest_Å": 2.63, "mean_Å": 2.93}, "W": {"count": 3, "shortest_Å": 2.68, "mean_Å": 2.79}}, "charge_e": -0.29, "volume_Å³": 17.5, "moment_μB": 0.0}, "at_the_start": {"neighbours": {"N": {"count": 2, "shortest_Å": 2.06, "mean_Å": 2.06}, "Ru": {"count": 6, "shortest_Å": 2.58, "mean_Å": 2.86}, "W": {"count": 3, "shortest_Å": 2.71, "mean_Å": 3.0}}, "charge_e": -0.14, "volume_Å³": 18.4, "moment_μB": 0.0, "atoms_near": "N 1.85 -0.86 -0.30; N 0.60 1.89 0.58; Ru 0.78 -2.34 -0.76; Ru -1.72 -2.09 0.03; W -1.20 2.02 1.36; Ru -2.78 0.23 -0.31; W -0.97 -0.91 -2.54; Ru -1.32 1.78 -1.86; Ru -0.17 -2.01 2.32; Ru 2.34 -1.44 1.46; Ru -2.17 -0.55 2.49; N 0.66 -1.92 -2.70; W 0.91 3.19 -0.84"}, "at_the_top": {"neighbours": {"N": {"count": 3, "shortest_Å": 1.93, "mean_Å": 2.12}, "Ru": {"count": 2, "shortest_Å": 2.9, "mean_Å": 2.93}, "W": {"count": 3, "shortest_Å": 2.67, "mean_Å": 2.83}}, "charge_e": 0.2, "volume_Å³": 19.6, "moment_μB": 0.0}, "moving_most_across_the_top": "the guest", "at_the_end": {"neighbours": {"N": {"count": 2, "shortest_Å": 1.91, "mean_Å": 1.97}, "Ru": {"count": 2, "shortest_Å": 2.97, "mean_Å": 2.99}, "W": {"count": 3, "shortest_Å": 2.67, "mean_Å": 2.84}}, "charge_e": 0.14, "volume_Å³": 20.5, "moment_μB": 0.0}, "jump_Å": 2.06, "neighbours_left_behind": 6, "other_atoms_that_moved_over_1_Å": [], "band": [[0.0, 0.0], [0.3, 0.1], [0.6, 0.37], [1.0, 0.87], [1.3, 1.14], [1.6, 1.08], [1.8, 1.1], [2.0, 1.18], [2.1, 1.14], [2.1, 1.06]], "moved_with_spin": false, "rise_in_the_cell's_pressure_from_start_to_top_GPa": 0.27, "estimated_change_at_a_relaxed_volume_eV": {"barrier": 0.0}}}, {"hop": 2, "cell": 1, "between_sites_of": "W", "barrier_eV": {"r²SCAN": 1.15, "PBEsol": 1.22, "RPBE": 1.18}, "end_over_start_eV": {"r²SCAN": -0.3, "PBEsol": -0.26, "RPBE": -0.07}, "substitution_energy_eV": {"r²SCAN": 1.6, "RPBE": 1.53}, "binding_to_the_vacancy_eV": {"r²SCAN": -0.55, "PBEsol": -0.59, "RPBE": -0.47}, "activation_over_the_host's_own_atom_eV": {"r²SCAN": 0.26, "PBEsol": 0.25, "RPBE": 0.26}, "barrier_of_the_host's_own_atom_eV": {"r²SCAN": 1.44, "RPBE": 1.39}, "log10_of_the_hop's_rate_per_s": {"100 °C": {"r²SCAN": -2.6, "PBEsol": -3.6, "RPBE": -3.1, "spread": 1.0}, "400 °C": {"r²SCAN": 4.6, "PBEsol": 4.0, "RPBE": 4.3, "spread": 0.6}}, "in_r²SCAN": {"with_no_vacancy": {"distance_from_the_site_Å": 0.5, "neighbours": {"N": {"count": 1, "shortest_Å": 2.24, "mean_Å": 2.24}, "Ru": {"count": 8, "shortest_Å": 2.54, "mean_Å": 2.83}, "W": {"count": 5, "shortest_Å": 2.76, "mean_Å": 3.1}}, "charge_e": -0.31, "volume_Å³": 16.4, "moment_μB": 0.0}, "at_the_start": {"neighbours": {"N": {"count": 2, "shortest_Å": 2.09, "mean_Å": 2.13}, "Ru": {"count": 8, "shortest_Å": 2.71, "mean_Å": 2.89}, "W": {"count": 3, "shortest_Å": 2.92, "mean_Å": 3.02}}, "charge_e": -0.03, "volume_Å³": 16.3, "moment_μB": 0.0}, "at_the_top": {"neighbours": {"N": {"count": 3, "shortest_Å": 1.94, "mean_Å": 1.99}, "Ru": {"count": 4, "shortest_Å": 2.65, "mean_Å": 2.97}, "W": {"count": 2, "shortest_Å": 2.91, "mean_Å": 2.99}}, "charge_e": 0.44, "volume_Å³": 17.9, "moment_μB": 0.0}, "moving_most_across_the_top": "the guest", "at_the_end": {"neighbours": {"N": {"count": 4, "shortest_Å": 2.03, "mean_Å": 2.08}, "Ru": {"count": 4, "shortest_Å": 2.64, "mean_Å": 2.95}, "W": {"count": 2, "shortest_Å": 2.77, "mean_Å": 3.05}}, "charge_e": 0.63, "volume_Å³": 15.1, "moment_μB": 0.0}, "jump_Å": 2.61, "neighbours_left_behind": 11, "other_atoms_that_moved_over_1_Å": [], "band": [[0.0, 0.0], [0.1, 0.07], [0.5, 0.35], [0.9, 0.82], [1.3, 1.12], [1.6, 0.95], [1.9, 0.7], [2.1, 0.52], [2.4, -0.02], [2.5, -0.34], [2.6, -0.38]], "moved_with_spin": false, "rise_in_the_cell's_pressure_from_start_to_top_GPa": 0.82, "estimated_change_at_a_relaxed_volume_eV": {"barrier": -0.01}}}, {"hop": 3, "cell": 2, "between_sites_of": "Ru", "no_barrier": "From both sites the guest relaxed to within 1 Å of one place, so it makes no hop between them.", "substitution_energy_eV": {"r²SCAN": -0.01, "PBEsol": -0.01, "RPBE": -0.02}, "binding_to_the_vacancy_eV": {"r²SCAN": 0.12, "PBEsol": 0.14, "RPBE": 0.08}, "barrier_of_the_host's_own_atom_eV": {"r²SCAN": 1.18, "PBEsol": 1.12, "RPBE": 1.26}, "vacancy's_formation_energy_with_no_guest_eV": {"r²SCAN": 0.17, "PBEsol": 0.48, "RPBE": 0.08}, "in_r²SCAN": {"with_no_vacancy": {"distance_from_the_site_Å": 0.1, "neighbours": {"N": {"count": 1, "shortest_Å": 2.2, "mean_Å": 2.2}, "Ru": {"count": 7, "shortest_Å": 2.59, "mean_Å": 2.73}, "W": {"count": 3, "shortest_Å": 2.66, "mean_Å": 2.77}}, "charge_e": -0.56, "volume_Å³": 16.6, "moment_μB": 0.0}, "at_the_start": {"neighbours": {"N": {"count": 1, "shortest_Å": 2.05, "mean_Å": 2.05}, "Ru": {"count": 6, "shortest_Å": 2.58, "mean_Å": 2.76}, "W": {"count": 3, "shortest_Å": 2.66, "mean_Å": 2.85}}, "charge_e": -0.44, "volume_Å³": 18.4, "moment_μB": 0.0}}}, {"hop": 4, "cell": 3, "between_sites_of": "Ru", "no_barrier": "The guest hardly rests at its start, as its path rises by under 0.05 eV, on the band or in the single points.", "no_binding": "The pair falls from its start with hardly any barrier, so that is no resting place.", "doubts": ["Some of these results are doubtful; see the notes after them."], "substitution_energy_eV": {"PBEsol": 0.14, "RPBE": 0.13}, "barrier_of_the_host's_own_atom_eV": {"r²SCAN": 0.61, "PBEsol": 0.64, "RPBE": 0.46}, "host_settled_by_eV": {"r²SCAN": 0.34}, "in_r²SCAN": {"with_no_vacancy": {"distance_from_the_site_Å": 0.2, "neighbours": {"N": {"count": 1, "shortest_Å": 2.14, "mean_Å": 2.14}, "Ru": {"count": 5, "shortest_Å": 2.59}, "W": {"count": 5, "shortest_Å": 2.78, "mean_Å": 2.94}}, "charge_e": -0.51, "volume_Å³": 17.1, "moment_μB": 0.0}, "at_the_start": {"neighbours": {"N": {"count": 1, "shortest_Å": 2.24, "mean_Å": 2.24}, "Ru": {"count": 4, "shortest_Å": 2.61, "mean_Å": 2.68}, "W": {"count": 5, "shortest_Å": 2.75, "mean_Å": 2.96}}, "charge_e": -0.49, "volume_Å³": 18.8, "moment_μB": 0.0}}, "notes_on_the_results": {"doubts": ["The host settled by 0.3 eV around this guest, so its cell is no longer quite the one that other guests met."]}}], "run_times": ["r²SCAN relaxations and elastic bands in our DFT code, for a hop into a vacancy, 3 runs (107 atoms): 35 to 79 s each on one H200.", "searches for lower electronic states, and single points in r²SCAN, PBEsol and RPBE, in our DFT code, 7 runs (107 to 108 atoms): 1,057 to 7,861 s each on 16 vCPUs (AMD EPYC, Intel Xeon).", "a search for paths on the learned potential PET-MAD-S 1.6, 4 runs (107 atoms): 74 to 788 s each on 4 vCPUs (AMD EPYC).", "r²SCAN relaxations and elastic bands in our DFT code, for a hop into a vacancy, 5 runs (107 atoms): 23 to 56 s each on one H100.", "searches for lower electronic states, and single points in r²SCAN, PBEsol and RPBE, in our DFT code, 9 runs (107 to 108 atoms): 40 to 140 s each on one H100.", "r²SCAN relaxations in our DFT code, of a guest on the host's site, 4 runs (108 atoms): 294 to 768 s each on 8 vCPUs (AMD EPYC 9755).", "r²SCAN relaxation of an element's crystal in our DFT code, 3 runs (1 to 2 atoms): 10 to 26 s each on 8 vCPUs (AMD EPYC).", "PBEsol relaxation of an element's crystal in our DFT code, 3 runs (1 to 2 atoms): 7 to 20 s each on 8 vCPUs (AMD EPYC, Intel Xeon).", "RPBE relaxation of an element's crystal in our DFT code, 3 runs (1 to 2 atoms): 7 to 23 s each on 8 vCPUs (AMD EPYC)."]}